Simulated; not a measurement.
{"formula": "Sn2SeS", "space_group": "Pmn2_1", "property": "lattice thermal conductivity", "of": {"temperature_K": 300}, "method": {"name": "the phonons' Boltzmann equation with three-phonon, four-phonon and isotope scattering, and wave-like tunnelling between branches, on forces from r²SCAN+rVV10", "program": "The DFT code, phono3py 4.13 and FourPhonon 1.3, with our own scripts for the force constants", "known_error": "In our test of r²SCAN+rVV10 near 300 K on 14 crystals of layers or chains, and none of molecules, it was typically a factor of 1.4 from the measured value, and mostly too high."}, "notes": ["Se and S are ordered here on sites with like surroundings, over which a real sample may mix them at random. The conductivity is the ordered model's. Scattering by disorder is left out, so the disordered alloy's may be several times lower, above all where it mixes unlike masses.", "The conductivity is a mean over directions, for the perfect lattice as it is at 0 K, whether or not that survives to this temperature.", "The force constants were fitted to the forces in 178 randomly displaced supercells, with Born charges found by perturbation theory with r²SCAN.", "Across weak bonds the value is the least sure: in three layered crystals, other random supercells moved it by 11 to 24%, and the ratio of the best direction to the worst by up to 37%.", "The strongest bonds set the cubic forces' share, which says little of a loosely held atom.", "The carriers' medians are weighted by the heat that each mode carries, and that of the free path needn't be the product of the other two. These medians follow whichever modes still carry the heat, so more scattering can raise them.", "The carriers' speed along a direction is only its part that way, and the figures that name no direction are of the mean.", "Branches are counted from the lowest at each wavevector.", "The phonons' mesh has 1,275 wavevectors, and a listed mode's share of the heat is that of all its equivalent wavevectors together. The modes nearest Γ also stand for the longer waves that the mesh misses, so their shares, and those of the lowest frequencies, depend on the mesh.", "Tunnelling between branches is in the conductivity, and is left out of the shares of the heat and of the medians.", "An element's sites are numbered in the order in which the structure lists them.", "Wavevectors q are in the reciprocal axes of the conventional cell.", "The values leave out spin–orbit coupling."], "caution": "The crystal's structure or ground state is in some doubt; see the notes after the results.", "values": {"conductivity_W_per_m_K": 1.8, "conductivity_by_axis_W_per_m_K": {"a": 3.0, "b": 0.81, "c": 1.5}, "isotopically_pure_conductivity_W_per_m_K": 1.8, "conductivity_in_100_nm_grains_W_per_m_K": 1.4, "conductivity_by_axis_within_one_100_nm_grain_W_per_m_K": {"a": 2.4, "b": 0.56, "c": 1.2}, "frequency_below_which_heat_is_carried_in_100_nm_grains_cm-1": {"50%": 48, "90%": 158}, "percent_of_heat_by_the_lowest_three_branches_in_100_nm_grains": 46, "lattice_thermal_diffusivity_mm2_per_s": 1.1, "isochoric_heat_capacity_MJ_per_m3_K": 1.54, "heat_carriers": {"median_free_path_nm": 14, "median_speed_km_per_s": 1.5, "median_lifetime_ps": 8.6, "percent_of_heat_capacity_that_carries_half_the_heat": 2.1}, "heat_carriers_along_the_best_direction": {"median_speed_km_per_s": 1.3, "median_lifetime_ps": 7.8, "percent_of_heat_capacity_that_carries_half_the_heat": 2.1}, "heat_carriers_along_the_worst_direction": {"median_speed_km_per_s": 1.4, "median_lifetime_ps": 20, "percent_of_heat_capacity_that_carries_half_the_heat": 0.17}, "frequency_below_which_heat_is_carried_cm-1": {"50%": 40, "90%": 142}, "percent_of_heat_by_frequency_cm-1": {"0 to 20": 23, "20 to 40": 28, "40 to 60": 19, "60 to 80": 14, "80 to 100": 5, "100 to 120": 1, "120 to 140": 1, "140 to 160": 3, "160 to 180": 3, "over 180": 4}, "percent_of_heat_by_branch": {"1": 21, "2": 17, "3": 18, "4": 5, "5": 6, "6": 7, "7 to 24": 27}, "modes_that_carry_the_most_heat": [{"branch": 3, "at": "q = (1/17, 0, 0)", "equivalent_wavevectors": 2, "frequency_cm-1": 18, "speed_km_per_s": 3.6, "lifetime_ps": 68, "percent_of_heat": 2.8}, {"branch": 3, "at": "q = (0, 0, 1/15)", "equivalent_wavevectors": 2, "frequency_cm-1": 13, "speed_km_per_s": 2.6, "lifetime_ps": 99, "percent_of_heat": 2.2}, {"branch": 3, "at": "q = (1/17, 1/5, 1/15)", "equivalent_wavevectors": 8, "frequency_cm-1": 31, "speed_km_per_s": 3.2, "lifetime_ps": 16, "percent_of_heat": 1.8}, {"branch": 3, "at": "q = (1/17, 0, 1/15)", "equivalent_wavevectors": 4, "frequency_cm-1": 26, "speed_km_per_s": 3.6, "lifetime_ps": 23, "percent_of_heat": 1.8}, {"branch": 2, "at": "q = (1/17, 0, 0)", "equivalent_wavevectors": 2, "frequency_cm-1": 11, "speed_km_per_s": 2.5, "lifetime_ps": 86, "percent_of_heat": 1.7}, {"branch": 3, "at": "q = (1/17, 1/5, 0)", "equivalent_wavevectors": 4, "frequency_cm-1": 25, "speed_km_per_s": 3.1, "lifetime_ps": 22, "percent_of_heat": 1.4}, {"branch": 2, "at": "q = (0, 0, 1/15)", "equivalent_wavevectors": 2, "frequency_cm-1": 12, "speed_km_per_s": 2.4, "lifetime_ps": 73, "percent_of_heat": 1.3}, {"branch": 1, "at": "q = (1/17, 1/5, 1/15)", "equivalent_wavevectors": 8, "frequency_cm-1": 13, "speed_km_per_s": 1.8, "lifetime_ps": 33, "percent_of_heat": 1.2}], "heat_capacity_weighted_anharmonic_linewidth_percent_of_frequency": 2.1, "cubic_forces_at_classical_thermal_displacements_percent_of_harmonic": 22, "four_phonon_percent_of_heat_carrying_phonons_scattering": 12, "tunnelling_percent_of_conductivity": 4}, "structure": {"cell": {"a": 4.038, "b": 11.342, "c": 4.524}, "sites": [["Sn", "2a", 0, 0.1278, 0], ["Sn", "2a", 0, 0.6364, 0.2549], ["Se", "2a", 0, 0.3952, 0.349], ["S", "2a", 0, 0.9019, 0.8756]], "relaxed_in": "r²SCAN+rVV10", "starting_structure": "a calculated one from the Open Quantum Materials Database"}, "ground_state": {"method": "r²SCAN+rVV10", "program": "dft", "energy_above_hull_meV_per_atom": 5, "magnetic_order": "none"}, "notes_on_the_results": {"notes": ["The conductivity would be 15% higher without four-phonon scattering, and 4% lower in the relaxation-time approximation.", "Our own correction for the longest sound waves, which phono3py's mesh samples poorly, gives 9% of the conductivity.", "The grains' walls are taken to scatter every phonon. The conductivity in grains includes 0.07 W/(m K) of tunnelling, which was calculated again with the walls' scattering added to the modes' widths. The values by axis within one grain include tunnelling.", "Tunnelling isn't calculated again for the mean values without four-phonon scattering and with one isotope of each element, but is held at 0.07 W/(m K).", "By the fitted force constants, the lowest optical mode at Γ is 37 cm⁻¹, moving the atoms mostly along c, with 80% of its kinetic energy on Sn (45% on Sn1 and 35% on Sn2) and 11% on Se; and the lowest mode of the waves that double the cell, at q = (0, 1/2, 0), is 25 cm⁻¹, moving the atoms mostly along c, with 65% of its kinetic energy on Sn (63% on Sn2) and 35% on Se. Under 40 cm⁻¹ the fit can be off by tens of cm⁻¹, and can hide a weak instability. A mode can be low because its atoms are heavy, so these shares needn't show which atom is held most loosely.", "A separate calculation of its harmonic spectrum, by frozen waves, found no imaginary mode at its own wavevectors.", "The remaining notes are on the crystal's structure and ground state.", "At its size, the gap in r²SCAN+rVV10 is typically 20 to 40% too narrow, by our tests, and can be under half the real one."]}, "run_times": {"this_property": ["Drawing of randomly displaced supercells: 2 s on 4 vCPUs (AMD EPYC).", "r²SCAN+rVV10 single point, 144 runs: from 6 s (32 atoms, 8 k-points) to 25 s (40 atoms, 12 k-points) on 16 vCPUs, summing to 27 min.", "r²SCAN+rVV10 single point, 38 runs (24 atoms, 12 k-points): 16 to 23 s each on 4 vCPUs (AMD EPYC), summing to 12 min.", "r²SCAN DFPT permittivity and Born charges with their ground state (8 atoms, 100 k-points, 440-point k-mesh for the density and further k-points of its own for the field's response): 2.0 min on 16 vCPUs (Intel Xeon).", "phono3py and FourPhonon, phonon Boltzmann transport with three-phonon scattering and randomly sampled four-phonon processes, after a fit of force constants to given forces (8 atoms, 1,275 three-phonon q-points): 5.8 min on 16 vCPUs (AMD EPYC).", "Together these used 10 vCPU-hours."]}}